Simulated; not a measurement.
{"formula": "Cs3GaSn4", "space_group": "Pmmn", "property": "relaxed structure and formation energy", "method": {"name": "r²SCAN", "program": "dft", "known_error": "On alloys and other crystals with few anions or none in our tests, it missed measured formation enthalpies by 0.05 eV per atom and volumes by 1.5% on average. Its competing phases and elements may have used any of our builds. Put on one zero, their energies agreed within 0.13 meV per atom in nine of ten, but about one magnetic run in fifty ended in another state."}, "notes": ["A learned potential took the relaxation's first steps, and DFT finished it. No distortion of lower symmetry was looked for, except any that an order of spins or orbitals brings, so the crystal may be unstable against one.", "The values with spin–orbit coupling rest on a further run, with no atom moved. All the others leave it out.", "The hull is built from a list of measured and predicted phases of these elements, in the same method. Most of those were relaxed by a learned potential and then loosely by DFT, which in a few left the potential's cell as it was.", "The states at the Fermi level are averaged over about 0.1 eV.", "A label such as Cs1 counts that element's sites, in the structure's order.", "The formation energy is relative to bcc Cs, α-Ga and grey Sn.", "Our list of phases has no other structure of this formula, so none was compared.", "r²SCAN puts grey tin, the reference for Sn, about 0.1 eV per atom too far below white tin, the metal (against the real difference in Mehl et al., arXiv:2010.07168). So a metal's formation energy can be about 0.1 eV too high for each Sn atom, as our fit to measured intermetallics also finds, with a wide scatter. That changes its energy above the hull only where elemental Sn is a competing phase."], "values": {"formation_energy_eV_per_atom": -0.305, "energy_above_hull_meV_per_atom": 30, "cohesive_energy_eV_per_atom": 2.55, "band_gap_eV": 0.0, "states_at_fermi_level_per_eV_per_atom": 0.39, "unenhanced_sommerfeld_coefficient_mJ_per_K2_per_mol_of_atoms": 0.92, "density_g_per_cm3": 4.58, "volume_Å3_per_atom": 42.71, "magnetic_order": "none", "formation_energy_with_spin_orbit_eV_per_atom": -0.307, "band_gap_with_spin_orbit_eV": 0.0, "states_at_fermi_level_with_spin_orbit_per_eV_per_atom": 0.39, "dimensions_of_bonding": 3, "is_polar": false, "nearest_neighbours_Å": {"Ga–Sn": 2.74, "Cs–Sn": 3.66}, "neighbours": {"Cs1": "8 Sn (2 at 3.83, 2 at 3.92 and 4 at 4.45 Å), 2 Ga at 3.90 Å and 2 Cs at 4.17 Å", "Cs2": "8 Sn at 3.66 to 4.30 Å, 1 Ga at 3.93 Å and 3 Cs (1 at 4.17 and 2 at 4.36 Å)", "Ga": "4 Sn (2 at 2.74 and 2 at 2.80 Å) and 4 Cs (2 at 3.90 and 2 at 3.93 Å)", "Sn1": "1 Ga at 2.74 Å, 2 Sn at 2.98 Å and 6 Cs (2 at 3.66 to 3.72 and 4 at 4.29 to 4.45 Å) [1 more Sn at 3.61 Å]", "Sn2": "1 Ga at 2.80 Å, 3 Sn (2 at 2.98 and 1 at 3.05 Å) and 4 Cs (1 at 3.83, 1 at 3.92 and 2 at 4.14 Å) [2 more Cs at 4.30 Å]"}, "lowest_mixture_of_other_formulas": [{"formula": "CsSn", "space_group": "P-43n", "share_of_atoms": 0.654, "formation_energy_eV_per_atom": -0.419, "structure_is_from": "the Materials Project"}, {"formula": "Cs4Sn23", "space_group": "Pm-3n", "share_of_atoms": 0.203, "formation_energy_eV_per_atom": -0.189, "structure_is_from": "the Materials Project"}, {"formula": "CsGa7", "space_group": "R-3m", "share_of_atoms": 0.143, "formation_energy_eV_per_atom": -0.158, "structure_is_from": "the Materials Project"}], "energy_above_that_mixture_meV_per_atom": 30}, "structure": {"origin_choice": 2, "cell": {"a": 7.674, "b": 14.317, "c": 6.22}, "sites": [["Cs", "2a", 0.25, 0.25, 0.0595], ["Cs", "4e", 0.25, 0.015, 0.6632], ["Ga", "2b", 0.25, 0.75, 0.8259], ["Sn", "4e", 0.25, 0.6239, 0.1573], ["Sn", "4f", 0.5511, 0.25, 0.5511]], "relaxed_in": "r²SCAN", "before_relaxation": {"source": "a calculated one from the Alexandria database", "space_group": "Pmmn", "origin_choice": 2, "cell": {"a": 7.66, "b": 14.446, "c": 6.286}, "sites": [["Cs", "2a", 0.25, 0.25, 0.0613], ["Cs", "4e", 0.25, 0.0127, 0.6672], ["Ga", "2b", 0.25, 0.75, 0.8276], ["Sn", "4e", 0.25, 0.6235, 0.1614], ["Sn", "4f", 0.5467, 0.25, 0.5501]]}}, "notes_on_the_results": {"notes": ["No moments survive from a start with parallel spins."]}, "run_times": {"relaxation_and_ground_state": ["The learned potential PET-MAD, first guess at the structure, which DFT may not use (16 atoms): 14 s on 4 vCPUs (AMD EPYC).", "r²SCAN single point, 2 runs (16 atoms): 23 s (48 k-points, light settings) and 43 s (18 k-points, spin-polarised) on 4 vCPUs (Intel Xeon).", "r²SCAN single point (16 atoms, 48 k-points, spin-polarised, light settings): 23 s on 16 vCPUs (Intel Xeon).", "r²SCAN relaxation, 2 runs (16 atoms): 48 s (60 k-points, 10 steps) and 55 s (140 k-points, 6 steps) on 16 vCPUs (Intel Xeon).", "r²SCAN single point with band energies (16 atoms, 105 k-points, bands at 102 k-points): 51 s on 16 vCPUs (Intel Xeon).", "r²SCAN single point with density of states (16 atoms, 24 k-points, 192-point k-mesh for the density of states): 31 s on 16 vCPUs (Intel Xeon).", "r²SCAN+SOC single point with density of states (16 atoms, 24 k-points, 192-point k-mesh for the density of states): 61 s on 16 vCPUs (Intel Xeon).", "Together these used 77 vCPU-minutes."]}}